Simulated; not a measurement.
{"title": "SiHCl(g) → SiHCl*, at two bonded surface atoms (bare Si and bare Si) on otherwise H-covered Si(110)", "sort": "addition to dangling bonds", "process": "epitaxy on Si from the vapour, or its doping, pretreatment or contamination", "equation": "SiHCl(g) → SiHCl*", "surface": "H-covered Si(110): unreconstructed. Each dangling bond bears H, except at the reacting site. The site is two bonded surface atoms (Si and Si), which are bare. What it costs to uncover a site isn't counted. In the equation, * marks a group on the surface.", "molecules": ["chlorosilylene"], "series": [{"series": "addition to dangling bonds, as the reaction changes (crystal: Si; face: (110); cover of the other sites: H; at two bonded surface atoms (bare Si and bare Si))", "what_changes": "the reaction", "here": "SiHCl(g) → SiHCl*"}, {"series": "addition to dangling bonds, as the face changes (reaction: SiHCl(g) → SiHCl*; crystal: Si; cover of the other sites: H)", "what_changes": "the face", "here": "(110), at two bonded surface atoms (bare Si and bare Si)"}, {"series": "addition to dangling bonds, as the crystal changes (reaction: SiHCl(g) → SiHCl*; face: (110); cover of the other sites: H; site: two bonded surface atoms)", "what_changes": "the crystal", "here": "Si, at two bonded surface atoms (bare Si and bare Si)"}, {"series": "addition to dangling bonds, as the site's atoms change (reaction: SiHCl(g) → SiHCl*; crystal: Si; face: (110); cover of the other sites: H; site: two bonded surface atoms)", "what_changes": "the site's atoms", "here": "at two bonded surface atoms (bare Si and bare Si)"}], "method": {"slab": "The slab has 5 atomic layers, and was built at the bulk's r²SCAN+rVV10 lattice constants. Its lowest layer is held, as is the underside's ending of H. The top's reconstruction and cover were chosen, and weren't tested against others. For this record DFT relaxed all but the 24 held atoms of the slab's 82 (Si₆₀H₂₂), in a periodic cell of 11.53 by 10.87 Å at 90° (1.25 nm²) that is 27.5 Å high.", "dft": "Plane-wave PAW DFT in our DFT code, with a cutoff of 510 eV (around which the plane waves fade out), a 2×2 mesh of k-points shifted from Γ by 0.5 and 0.5 of a step, Gaussian smearing of 0.02 eV and a dipole correction. Each gas is one molecule in a box, at the same cutoff. Structures were converged on r²SCAN+rVV10's own forces, to 0.03 eV/Å unless a doubt says otherwise, by our optimiser, in which a learned potential only chooses the next point. Each energy is then a single point with a search for lower electronic states, magnetic ones included. The values in HSE06-D3(BJ), rev-vdW-DF2 and RPBE are such single points on r²SCAN+rVV10's structures, and not those methods' own minima or saddles. RPBE has no dispersion term, so can put a state that dispersion binds, as it does a large adsorbed molecule, far too high.", "search": "Paths were searched with the potential PET-MAD (PET-MAD-S 1.6, learned from r²SCAN without spin), with D3(BJ) added. From 1 choice of reacting atoms it relaxed 80 poses with the bonds half made, tried to climb from 3 of them to saddles, and drove the bonds from 10 other starts, and found 7 paths, repeats included. One of the lowest paths was then tried in DFT. A lower path, or another reaction altogether, may exist. Any barrier between the gas and the path's start wasn't searched for in DFT.", "clusters": "A value “on a cluster” is the slab's in HSE06-D3(BJ), plus the named method's less HSE06-D3(BJ)'s on H13ClSi7, which is cut from each structure around the reacting atoms, with H on its 10 cut bonds. A gas is its own cluster. Those runs are our DFT code's, all-electron and scalar-relativistic, with the functionals in x2c-TZVPPall with added diffuse functions, and with no counterpoise correction. CCSD(T) is on restricted Hartree–Fock orbitals, with a frozen core and frozen natural orbitals, in x2c-TZVPPall, and MP2 adds the step to x2c-QZVPPall with diffuse functions, without extrapolating. Whatever the cluster leaves out, such as most of a molecule's binding by dispersion, stays the hybrid's. As a test of the cut, the change from r²SCAN+rVV10 to HSE06-D3(BJ) in the reaction energy differs by 0.00 eV between cluster and slab, or 0% of that value.", "zero_point_terms": "They are harmonic, from the vibrations of 11 atoms at and around the reacting bonds, with all the others held. Each is for r²SCAN+rVV10's own states, and needn't suit a method whose value is between others."}, "known_errors": ["This sort of step missed our check against measurements. Against the measured activation energy of acetylene's sticking on Si(001), with zero-point terms added and the lowest of our mechanisms, r²SCAN+rVV10 was 0.50 eV too low (311% of its size). On the same structures the error was 0.48 eV (302%) in HSE06-D3(BJ), 0.41 eV (255%) in rev-vdW-DF2, 0.01 eV (6%) in RPBE. An apparent activation energy of sticking is only a rough measure of the saddle's energy from the gas.", "In 94 random steps of this kind, a second search with two to four times the tries found a path more than 0.1 eV lower, or one with no barrier, in 6, where barriers averaged 1.0 eV. Six slower ones hadn't ended, and neither search can find a mechanism that wasn't among its routes.", "On our structures, mostly of non-metals, VASP's single points repeated 133 of r²SCAN+rVV10's barriers to 0.008 eV on average (1% of their mean size), and 159 reaction energies to 0.012 eV (1%). A finer k-mesh moved such values by under 0.01 eV on average (under 1%), and by 0.17 eV at most.", "Energies are electronic ones, extrapolated to no smearing, with no zero-point, thermal or entropy terms and no spin–orbit coupling. They hold for this slab and coverage, and the slab's size wasn't varied for this case."], "reacting_bonds": {"site_and_mechanism": "the Si atom bridges the two sites", "bonds_to_form": ["Si83–Si5", "Si83–Si2"]}, "outcome": "No barrier was found along this path. DFT followed it downhill to the reacted state. It starts 0.34 eV below the reactants apart, with the gas's nearest atom 3.7 Å from one of the surface's.", "values": [{"quantity": "barrier from the path's start to its end", "definition": "No saddle was found, in r²SCAN+rVV10. The other methods didn't test that.", "eV": {"r²SCAN+rVV10": 0.0}}, {"quantity": "reaction energy", "definition": "The energy of the path's end less that of the reactants apart. It's negative where the step releases energy. The product is the minimum in which this path ends, and may not be the lowest.", "eV": {"r²SCAN+rVV10": -3.09, "CCSD(T) on a cluster": -2.8, "HSE06-D3(BJ)": -3.04, "rev-vdW-DF2": -2.61, "RPBE": -2.21, "ωB97M-V on a cluster": -2.68}, "agreement": "The slab's 3 methods with dispersion agree on the sign, and span 0.48 eV, or 16% of r²SCAN+rVV10's value. RPBE, without dispersion, has the same sign as r²SCAN+rVV10.", "zero_point_term_to_add_eV": {"r²SCAN+rVV10": 0.12}}], "states": {"about": "All of these are r²SCAN+rVV10's, unless a key names another method. An atom's number is its place in the cell, and a bonded neighbour is any atom within about 1.3 times the sum of the covalent radii, which at a saddle can be a mere contact. Energies count from the surface before the step, with any arriving gas far away. Stiff vibrations are the harmonic ones above 1300 cm⁻¹, of the atoms around the reacting bonds alone. Bader's charges are left out where their basins were doubtful, and on a slab with covalent bonds between like atoms, where their signs can mislead. Löwdin's are on another scale, and are too positive by the electrons that their orbitals miss, as their mean shows. A slab's gap and edges are those of the whole thin slab at its k-points, surface states and underside included, so they aren't the material's own. Those points omit Γ, so they can overstate even the slab's gap, and serve only to compare states. Where a molecule has no bound empty level, its LUMO is a state of its box. The dipole is the whole cell's, and is positive where its positive end is on top.", "in_order": [{"state": "the surface before the step", "is": "a minimum", "stiff_vibrations_per_cm": [2136, 2160], "bonded_neighbours_Å": {"Si2": "Si5 2.28, Si4 2.37, Si14 2.41", "Si5": "Si2 2.28, Si17 2.32, Si3 2.34"}, "loewdin_charges_e": {"Si2": -0.14, "Si5": 0.22, "mean of all atoms": 0.04}, "gap_eV": {"r²SCAN+rVV10": 1.0, "HSE06-D3(BJ)": 1.41}, "band_edges_from_the_vacuum_eV": {"r²SCAN+rVV10": {"highest_filled": -5.14, "lowest_empty": -4.15}, "HSE06-D3(BJ)": {"highest_filled": -5.35, "lowest_empty": -3.94}}, "dipole_e_Å": -0.07}, {"state": "the arriving gas", "is": "a molecule of SiHCl", "stiff_vibrations_per_cm": [2000], "bonded_neighbours_Å": {"Si83": "H85 1.53, Cl84 2.08"}, "loewdin_charges_e": {"Si83": 0.46, "mean of all atoms": 0.06}, "homo_lumo_gap_eV": {"r²SCAN+rVV10": 2.43, "HSE06-D3(BJ)": 3.25}}, {"state": "the path's start", "is": "no minimum, but the point from which DFT's free relaxation began, as the potential's search placed it", "energy_eV": -0.34, "lengths_Å": {"Si83–Si5": 3.7, "Si83–Si2": 4.57}}, {"state": "the path's end", "is": "a minimum", "energy_eV": -3.09, "lengths_Å": {"Si83–Si5": 2.33, "Si83–Si2": 2.32}, "stiff_vibrations_per_cm": [2156, 2176, 2213], "bonded_neighbours_Å": {"Si2": "Si83 2.32, Si14 2.33, Si5 2.35, Si4 2.35", "Si5": "Si83 2.33, Si17 2.34, Si3 2.35, Si2 2.35", "Si83": "H85 1.48, Cl84 2.06, Si2 2.32, Si5 2.33"}, "loewdin_charges_e": {"Si2": -0.06, "Si5": -0.05, "Si83": 0.56, "mean of all atoms": 0.04}, "gap_eV": {"r²SCAN+rVV10": 1.93, "HSE06-D3(BJ)": 2.36}, "dipole_e_Å": -0.1}]}, "structures": {"about": "Positions in Å of the reacting groups and the atoms that hold them, with the vacuum along +z. The slab is periodic in its plane, so two bonded atoms may be printed a cell apart. The minima and saddles are r²SCAN+rVV10's.", "the path's start": "Si2 4.03 1.71 14.49; Si3 7.65 1.39 14.91; Si4 1.96 2.73 14.83; Si5 5.83 2.87 15.30; Si14 3.87 -0.04 12.97; Si17 5.70 4.00 13.12; Si83 5.09 2.33 18.89; Cl84 6.93 2.63 19.82; H85 4.53 3.72 19.21", "the path's end": "Si2 3.83 1.36 14.81; Si3 7.68 1.34 14.83; Si4 1.93 2.73 14.82; Si5 5.77 2.70 14.81; Si14 3.83 -0.09 12.98; Si17 5.79 4.16 12.99; Si83 4.73 2.12 16.82; Cl84 5.81 1.06 18.22; H85 3.81 3.01 17.56"}, "run_times": ["relaxations with the learned potential PET-MAD and D3(BJ) (82 atoms): 29 s on 8 vCPUs (AMD EPYC).", "search for the step's paths with the learned potential PET-MAD and D3(BJ) (85 atoms): 1,664 s on 16 vCPUs (AMD EPYC).", "r²SCAN+rVV10 relaxation in our DFT code, with the learned potential PET-MAD choosing the steps (82 atoms): 39 s on 16 vCPUs (AMD EPYC).", "r²SCAN+rVV10 single point in our DFT code, with a search for lower electronic states, 3 runs (82 to 85 atoms): 61 to 372 s each on 16 vCPUs (AMD EPYC, Intel Xeon).", "r²SCAN+rVV10 relaxation of a molecule in our DFT code, with the learned potential PET-MAD choosing the steps (3 atoms): 22 s on 8 vCPUs (Intel Xeon).", "r²SCAN+rVV10 single point of a molecule in our DFT code, with a search for lower electronic states (3 atoms): 26 s on 8 vCPUs (AMD EPYC).", "r²SCAN+rVV10 search for saddles and their ends in our DFT code, with the learned potential PET-MAD choosing the steps (85 atoms): 213 s on 16 vCPUs (AMD EPYC).", "rev-vdW-DF2 single point of a molecule in our DFT code, with a search for lower electronic states (3 atoms): 26 s on 8 vCPUs (AMD EPYC).", "RPBE single point of a molecule in our DFT code, with a search for lower electronic states (3 atoms): 14 s on 8 vCPUs (AMD EPYC).", "HSE06-D3(BJ) single point of a molecule in our DFT code, with a search for lower electronic states (3 atoms): 21 s on 8 vCPUs (AMD EPYC).", "rev-vdW-DF2 single point in our DFT code, with a search for lower electronic states, 2 runs (82 to 85 atoms): 45 to 98 s each on 16 vCPUs (AMD EPYC, AMD EPYC 9755).", "RPBE single point in our DFT code, with a search for lower electronic states, 2 runs (82 to 85 atoms): 37 to 38 s each on 16 vCPUs (AMD EPYC).", "HSE06-D3(BJ) single point in our DFT code, with a search for lower electronic states (82 atoms): 13 s on one H200.", "HSE06-D3(BJ) single point in our DFT code, with a search for lower electronic states (85 atoms): 344 s on 16 vCPUs (AMD EPYC).", "r²SCAN+rVV10 force constants by finite differences in our DFT code, 2 runs (82 to 85 atoms): 237 to 426 s each on 16 vCPUs (AMD EPYC).", "r²SCAN+rVV10 force constants by finite differences in our DFT code (3 atoms): 46 s on 8 vCPUs (AMD EPYC).", "single points of a molecule or a capped cluster in HSE06-D3(BJ), ωB97M-V, r²SCAN+rVV10, in a triple-zeta basis, in our DFT code, 3 runs (3 to 21 atoms): 5 to 33 s each on 8 vCPUs (AMD EPYC, AMD EPYC 9755).", "CCSD(T) of a molecule or a capped cluster in a triple-zeta basis, with MP2 in a quadruple-zeta one, in our DFT code, 2 runs (18 to 21 atoms): 57 to 263 s each on 16 vCPUs (AMD EPYC).", "CCSD(T) of a molecule or a capped cluster in a triple-zeta basis, with MP2 in a quadruple-zeta one, in our DFT code (3 atoms): 7 s on 8 vCPUs (AMD EPYC)."]}